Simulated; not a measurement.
{"formula": "FeCo2Pt", "space_group": "I4/mmm", "property": "orbital make-up of the electronic states", "method": {"name": "r²SCAN, with Löwdin's projections of the states", "program": "our DFT code", "known_error": "In our tests on 61 crystals, our DFT code and VASP agreed within 0.05 eV on a centre and 1 point on a share nine times in ten, but another choice of orbitals often changes a share by 10 to 60% of itself, and typically moves a centre by 0.1 eV, or by 0.3 for an early metal's d and 0.7 for a metal's p."}, "notes": ["Our DFT code projects the states on free atoms' orbitals, made orthogonal by Löwdin's method, and our own script averages over energy, so counts and shares are approximate.", "A shell's centre is the mean energy of the middle 80% of its filled states, over all its element's atoms, and its marks are the means around their 10% and 90% points. Its count includes its share of the bonds, so a formally empty shell has one too.", "Energies are from the Fermi level, and states are counted down to −12 eV. A shell may have gaps between its marks, so its centre is a mean and needn't be a level. Weight in a distant band can pull a mark far out, and the centre too.", "Densities of states are of both spins, and are converged to about 5%, except beside narrow peaks and in dips. Those at the Fermi level are averaged over about 0.1 eV, so beside a steep edge they take in its tail.", "The rest of the states lies in shells that aren't named, such as most elements' outer s, or in no orbital, as between the atoms. Most metals' empty p shells aren't projected on, so their neighbours' counts and shares take in part of that weight.", "These states are calculated without spin–orbit coupling, which would split Pt 5d.", "The remaining notes are on the crystal's structure and ground state.", "r²SCAN puts the magnetic metals Cr, Fe and Co too low in energy beside many of their compounds, so one that has been made can seem unstable, most of all where that element is among its competing phases.", "r²SCAN can give a metal moments that are too large, or that the real one lacks, and can choose the wrong order."], "structure": {"cell": {"a": 3.668, "c": 7.387}, "sites": [["Fe", "2a", 0, 0, 0], ["Co", "4d", 0, 0.5, 0.25], ["Pt", "2b", 0, 0, 0.5]], "relaxed_in": "r²SCAN", "starting_structure": "a calculated one from the Alexandria database"}, "values": {"filled_shells": {"Fe 3d": {"electrons_per_atom": 6.6, "centre_eV": -3.11, "lower_mark_eV": -5.5, "upper_mark_eV": -0.9}, "Co 3d": {"electrons_per_atom": 7.7, "centre_eV": -2.72, "lower_mark_eV": -5.1, "upper_mark_eV": -0.8}, "Pt 5d": {"electrons_per_atom": 9.0, "centre_eV": -4.18, "lower_mark_eV": -6.0, "upper_mark_eV": -1.4}}, "states_at_the_fermi_level_per_eV_per_atom": 0.71, "mean_states_per_eV_per_atom_in_ranges_from_the_fermi_level": {"−1.5 to 0 eV": 1.05, "−0.3 to 0 eV": 0.81, "0 to 0.3 eV": 0.69, "0 to 1.5 eV": 0.95}, "shares_at_the_fermi_level_percent": {"Co 3d": 61, "Fe 3d": 15, "Pt 5d": 11, "the rest": 13}, "states_at_the_fermi_level_per_eV_per_atom_of_its_element": {"Fe 3d": 0.42, "Co 3d": 0.86, "Pt 5d": 0.32}}, "ground_state": {"method": "r²SCAN", "program": "our DFT code", "energy_above_hull_meV_per_atom": 99, "magnetic_order": "ferromagnetic"}, "notes_on_the_results": {"notes": ["Within 1.5 eV of the Fermi level the density of states, per eV and atom and averaged over about 0.1 eV, is highest (1.69) at the lower end of that range. Within 1.5 eV of the Fermi level it is lowest (0.67) at +0.10 eV."]}, "run_times": {"this_property": ["Our DFT code, r²SCAN single point with density of states (4 atoms, 11×11×11 k-mesh, 20×20×20 k-mesh for the density of states, spin-polarised): 23 s on 16 vCPUs (Intel Xeon)."]}}